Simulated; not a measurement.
{"formula": "MnN", "space_group": "Fm-3m", "property": "phonon spectrum", "method": {"name": "harmonic phonons by finite displacements in r²SCAN", "program": "The DFT code for the forces and phonopy 4.13 for the interpolation, with our own scripts for the force constants and sums", "known_error": "In our tests on crystals that r²SCAN makes magnetic metals, the highest optical frequency at Γ, without any longitudinal shift, was typically 4% from the measured one and at worst 19% (12 crystals), but it gave a stable ferromagnet (hcp Co) a large imaginary mode in two programs."}, "notes": ["The force constants are from frozen waves at 13 distinct wavevectors, on a superlattice that is at least 11 Å across.", "Its magnetic state has less symmetry than its space group, as has any distortion that comes with it, which can split modes, and where it makes two kinds of one named point, the softer is listed.", "The electrons are smeared by 0.15 eV, which weakens any anomaly that comes from the Fermi surface.", "The sums over the modes are given whether or not the crystal survives to each temperature, and leave out anharmonicity, thermal expansion, the electrons' part and the spins' part.", "The k-points can move a metal's low modes far: in our tests a denser mesh raised one by half in one metal, and made a large imaginary one real in another.", "An instability that the Fermi surface causes between the calculated wavevectors could be missed, as could a weak one to a uniform strain.", "The Debye temperature is that of a Debye spectrum with the same mean frequency, and can lie far from the usual one, which rests on the sound waves.", "The dispersion's lines are in the reciprocal axes of the conventional cell, and run from Γ up to the wave that doubles the primitive cell. A point with * is interpolated, which is least sure for the lowest branches, and can make a real mode imaginary. The moments make some equivalent directions unlike. Each line is only one of those, and its indices don't say which.", "The remaining notes are on the crystal's structure and ground state.", "r²SCAN can give a metal moments that are too large, or that the real one lacks, and can choose the wrong order.", "r²SCAN's large moments on Mn made several metals' volumes over 5% too large in our tests."], "caution": "The crystal's structure or ground state is in some doubt; see the notes after the results.", "structure": {"cell": {"a": 4.188}, "sites": [["Mn", "4a", 0, 0, 0], ["N", "4b", 0.5, 0.5, 0.5]], "relaxed_in": "r²SCAN", "starting_structure": "a calculated one from the Materials Project"}, "values": {"has_imaginary_modes": false, "highest_frequency_cm-1": 552, "optical_frequencies_at_gamma_cm-1": [431, 431, 437], "frequencies_at_zone_boundary_cm-1": {"X": [162, 224, 269, 474, 479, 536], "L": [182, 213, 286, 318, 339, 404]}, "dispersion_cm-1": {"(ζ, 0, 0)": {"ζ = 0": [0, 0, 0, 431, 431, 437], "ζ = 1/4*": [82, 93, 121, 397, 428, 436], "ζ = 1/2": [143, 168, 224, 383, 436, 443], "ζ = 3/4*": [163, 212, 275, 459, 465, 471], "ζ = 1": [162, 224, 269, 474, 479, 536]}, "(ζ, ζ, 0)": {"ζ = 0": [0, 0, 0, 431, 431, 437], "ζ = 1/4*": [84, 115, 200, 365, 414, 438], "ζ = 1/2": [166, 191, 307, 337, 350, 472], "ζ = 3/4*": [179, 221, 247, 381, 448, 527], "ζ = 1": [171, 171, 233, 478, 478, 552]}, "(ζ, ζ, ζ)": {"ζ = 0": [0, 0, 0, 431, 431, 437], "ζ = 1/8*": [65, 77, 135, 417, 430, 446], "ζ = 1/4": [124, 144, 240, 384, 416, 445], "ζ = 3/8*": [166, 192, 303, 342, 361, 416], "ζ = 1/2": [182, 213, 286, 318, 339, 404]}}, "density_of_states": {"bin_width_cm-1": 40, "percent_of_modes": [0, 0, 1, 4, 14, 14, 8, 7, 6, 8, 14, 15, 6, 1]}, "mean_frequency_cm-1": 321, "mean_frequency_by_element_cm-1": {"Mn": 228, "N": 415}, "debye_temperature_of_the_mean_frequency_K": 616, "widest_gap_cm-1": 0, "zero_point_energy_meV_per_atom": 59.7, "vibrational_free_energy_meV_per_atom": {"50 K": 60, "100 K": 59, "200 K": 51, "298 K": 36, "600 K": -48, "1000 K": -217}, "vibrational_entropy_J_per_K_mol_atoms": {"50 K": 0.4, "100 K": 3.1, "200 K": 11.2, "298 K": 18.6, "600 K": 34.1, "1000 K": 46.4}, "isochoric_heat_capacity_J_per_K_mol_atoms": {"50 K": 1.5, "100 K": 7.2, "200 K": 16.2, "298 K": 20.2, "600 K": 23.6, "1000 K": 24.4}, "isochoric_specific_heat_at_298_K_J_per_g_K": 0.586, "mean_on_site_force_constant_N_per_m": {"Mn": 184, "N": 146}, "rms_displacement_along_one_axis_at_298_K_Å": {"Mn": 0.062, "N": 0.071}, "rms_displacement_along_one_axis_at_0_K_Å": {"Mn": 0.039, "N": 0.056}}, "ground_state": {"method": "r²SCAN", "program": "dft", "energy_above_hull_meV_per_atom": 0, "magnetic_order": "antiferromagnetic"}, "notes_on_the_results": {"notes": ["The zone's boundary is listed only where a wave doubles the cell. The softest mode there has 95% of its kinetic energy on Mn, and moves the atoms mostly across the wavevector. Mn moves furthest.", "The spectrum has no gap wider than 6 cm⁻¹.", "The forces are those of its calculated antiferromagnetic order at 0 K.", "The remaining notes are on the crystal's structure and ground state.", "In its magnetic order, a distortion strains the crystal by up to 1.0%, which is averaged out in the structure that is given."]}, "run_times": {"this_property": ["r²SCAN single point (4 atoms, 6,144 k-points, spin-polarised): 23 s on 4 vCPUs (AMD EPYC).", "r²SCAN single point, 24 runs (spin-polarised): from 24 s (8 atoms, 3,072 k-points) to 3.6 min (16 atoms, 1,536 k-points) on 16 vCPUs, summing to 35 min.", "phonopy, phonon spectrum and thermal properties from given force constants (2 atoms): 2 s on 4 vCPUs (Intel Xeon).", "phonopy, phonon density of states from given force constants (2 atoms): 2 s on 4 vCPUs (Intel Xeon).", "phonopy, phonon dispersion from given force constants (2 atoms): 2 s on 4 vCPUs (Intel Xeon).", "Together these used 9.3 vCPU-hours."]}}